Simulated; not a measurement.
{"formula": "Sr2ScInS5", "space_group": "Cmc2_1", "property": "Seebeck coefficient against doping and temperature", "of": {"carriers": "electrons"}, "method": {"name": "Boltzmann equation at a constant relaxation time, on r²SCAN's bands with spin–orbit coupling", "program": "The DFT code and BoltzTraP2 26.3.1", "known_error": "In our only tests with gaps over 1 eV in r²SCAN, on three oxides and TiCoSb, whose gaps reach 2.2 eV, it fell short of all 14 measured coefficients, typically by a third. Our checks add no k-points between the lines that a note describes, so a value can occasionally be off by several times what they show, above all where many bands cross near an edge, as in a supercell."}, "notes": ["Each mass is that of one parabolic band with as many electrons and the same conductivity or Seebeck coefficient.", "While one sign of carrier conducts, the coefficient depends on how the relaxation time changes with energy, and not on its length. The second set of values has scattering in proportion to the density of states, which in doped crystals missed measurements by more, nearly always falling short, and sometimes had the wrong sign.", "The highest power factor is sought among the dopings of 10¹⁷ to 10²¹ per cm³ that give the coefficient the carriers' own sign, and leave the Fermi level within 0.5 eV of the gap.", "Doping only moves the Fermi level in the static crystal's bands, which is crude at 10²¹ per cm³. Phonon drag and polarons are left out, and whether the crystal can be so doped or so heated isn't calculated.", "The remaining notes are on the crystal's structure and ground state.", "The gap in r²SCAN is typically 20 to 30% too narrow, by our tests."], "caution": "Some of these results are doubtful; see the notes after them.", "structure": {"cell": {"a": 3.955, "b": 17.206, "c": 12.544}, "sites": [["Sr", "4a", 0, 0.1127, 0], ["Sr", "4a", 0, 0.1371, 0.3694], ["Sc", "4a", 0, 0.2164, 0.6573], ["In", "4a", 0, 0.4514, 0.2336], ["S", "4a", 0, 0.0561, 0.6186], ["S", "4a", 0, 0.2847, 0.0225], ["S", "4a", 0, 0.3094, 0.299], ["S", "4a", 0, 0.3599, 0.679], ["S", "4a", 0, 0.4941, 0.9088]], "relaxed_in": "r²SCAN", "starting_structure": "a calculated one from the Alexandria database"}, "values": {"net_doping_per_cm3": [1e+18, 1e+19, 1e+20, 1e+21], "seebeck_coefficient_microvolt_per_K": {"300 K": [-464, -270, -107, -23], "600 K": [-559, -362, -177, -46], "900 K": [-612, -415, -223, -69]}, "seebeck_coefficient_with_scattering_by_density_of_states_microvolt_per_K": {"300 K": [-410, -218, -64, -3], "600 K": [-501, -305, -127, -6], "900 K": [-555, -358, -170, -16]}, "seebeck_coefficient_by_axis_microvolt_per_K": {"a": {"300 K": [-467, -273, -111, -26], "600 K": [-564, -367, -182, -52], "900 K": [-618, -420, -229, -74]}, "b": {"300 K": [-448, -253, -78, -33], "600 K": [-518, -320, -128, -44], "900 K": [-564, -367, -174, -60]}, "c": {"300 K": [-463, -269, -106, -15], "600 K": [-558, -362, -177, -31], "900 K": [-609, -412, -220, -55]}}, "conductivity_over_relaxation_time_1e18_per_ohm_m_s": {"300 K": [0.043, 0.43, 4.0, 27], "600 K": [0.039, 0.38, 3.6, 26], "900 K": [0.035, 0.34, 3.3, 23]}, "conductivity_over_relaxation_time_by_axis_1e18_per_ohm_m_s": {"a": {"300 K": [0.078, 0.77, 7.3, 54], "600 K": [0.072, 0.72, 6.9, 52], "900 K": [0.066, 0.66, 6.4, 48]}, "b": {"300 K": [0.012, 0.11, 0.91, 2.6], "600 K": [0.0084, 0.082, 0.67, 2.4], "900 K": [0.0061, 0.06, 0.51, 2.2]}, "c": {"300 K": [0.04, 0.4, 3.6, 24], "600 K": [0.036, 0.35, 3.4, 22], "900 K": [0.032, 0.32, 3.0, 20]}}, "fermi_level_above_the_conduction_band_bottom_eV": {"300 K": [-0.07, -0.01, 0.09, 0.36], "600 K": [-0.21, -0.09, 0.06, 0.35], "900 K": [-0.37, -0.19, 0.01, 0.33]}, "conductivity_mass_in_electron_masses": {"300 K": [0.65, 0.66, 0.71, 1.0], "600 K": [0.73, 0.73, 0.77, 1.1], "900 K": [0.81, 0.82, 0.85, 1.2]}, "seebeck_mass_in_electron_masses": {"300 K": [0.8, 0.8, 0.84, 0.77], "600 K": [0.83, 0.83, 0.84, 0.77], "900 K": [0.84, 0.84, 0.84, 0.78]}, "highest_power_factor_over_relaxation_time_1e10_W_per_m_K2_s": {"300 K": 4.6, "600 K": 12, "900 K": 18}, "doping_at_that_power_factor_per_cm3": {"300 K": 7e+19, "600 K": 2e+20, "900 K": 2e+20}, "seebeck_coefficient_at_that_power_factor_microvolt_per_K": {"300 K": -132, "600 K": -147, "900 K": -159}, "gap_of_these_bands_eV": 2.18}, "ground_state": {"method": "r²SCAN", "program": "dft", "energy_above_hull_meV_per_atom": 22, "magnetic_order": "none"}, "notes_on_the_results": {"notes": ["The bands have a gap of 2.18 eV, against a gap of 2.19 eV without spin–orbit coupling.", "The sums count the calculated bands' states within 1.2 eV of the band edges, with BoltzTraP2's limit on the Fermi function's argument (fd._FD_XMAX) set to 60. For the second set, our script finds the mean squared velocity at each energy in bins of 0.005 meV, on up to eight randomly shifted k-meshes.", "BoltzTraP2 interpolated the bands from 217 k-points that symmetry leaves distinct, and misses further points near the edges by about 1 meV. The crystal's lattice planes lie up to 12.5 Å apart, so each k-point near a band edge was put on a line of 12 across the zone, at right angles to those planes. As a check, the sums were repeated with lines of half as many, and with a Fourier series that is smoother from one line to the next, each time with other random shifts. That changes the given tables of Seebeck coefficients and conductivities by 5% or less, with a coefficient's size taken as at least 86 μV/K and at most 500.", "The values without an axis are for grains of all orientations side by side. It can conduct under 5% as well along b as it does at best, so the coefficient there is of little use."]}, "run_times": {"this_property": ["r²SCAN+SOC single point with band energies, 3 runs (18 atoms, 24 k-points): from 32 s (bands at 28 k-points) to 74 s (bands at 63 k-points) on 16 vCPUs (AMD EPYC), summing to 2.5 min.", "r²SCAN+SOC single point with band energies (18 atoms, 24 k-points, bands at 127 k-points): 5.3 min on 16 vCPUs (Intel Xeon).", "BoltzTraP2, band interpolation and Boltzmann transport, 3 runs (18 atoms, 40 bands): from 32 s (154 irreducible k-points) to 35 s (217 irreducible k-points) on 4 vCPUs (AMD EPYC), summing to 1.7 min.", "Together these used 2.2 vCPU-hours."]}}